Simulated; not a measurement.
{"formula": "La3MnGaSe7", "space_group": "P6_3", "property": "lattice thermal conductivity", "of": {"temperature_K": 600}, "method": {"name": "the phonons' Boltzmann equation with three-phonon, four-phonon and isotope scattering but none by spins, and wave-like tunnelling between branches, on forces from r²SCAN+rVV10", "program": "The DFT code, phono3py 4.13 and FourPhonon 1.3, with our own scripts for the force constants", "known_error": "In our test of r²SCAN near 300 K on 7 crystals with such strongly damped phonons, it was typically a factor of 1.4 from the measured value, and mostly too low. None of those was a metal or a magnet, or held hydrogen."}, "notes": ["The conductivity is a mean over directions, for the perfect lattice as it is at 0 K, whether or not that survives to this temperature.", "The force constants were fitted to the forces in 58 randomly displaced supercells, with Born charges found by perturbation theory with PBEsol+U, on the crystal as relaxed in that, with a U of 3.9 eV on Mn.", "The forces are those of the antiferromagnetic state that was calculated, at 0 K. Heat that the spins carry is left out, and so is their scattering of phonons. That scattering would lower the lattice's part, above all where the spins are disordered. In our test at 300 K, MnF₂, MnO and MnTe, and NiO and Fe₂O₃ with a U, came out at 0.7 to 1.4 times their measured conductivities, but Cr₂O₃ at 3.4 times.", "The strongest bonds set the cubic forces' share, which says little of a loosely held atom.", "The carriers' medians are weighted by the heat that each mode carries, and that of the free path needn't be the product of the other two. These medians follow whichever modes still carry the heat, so more scattering can raise them.", "Branches are counted from the lowest at each wavevector.", "The phonons' mesh has 225 wavevectors, and a listed mode's share of the heat is that of all its equivalent wavevectors together. The modes nearest Γ also stand for the longer waves that the mesh misses, so their shares, and those of the lowest frequencies, depend on the mesh.", "Tunnelling between branches is in the conductivity, and is left out of the shares of the heat and of the medians.", "An element's sites are numbered in the order in which the structure lists them.", "The heat capacity and the diffusivity too are the vibrations' alone.", "Wavevectors q are in the reciprocal axes of the conventional cell.", "The remaining notes are on the crystal's structure and ground state.", "Without a U, the gap in r²SCAN+rVV10 of a compound with moments on an open d shell can be several times too narrow.", "r²SCAN+rVV10 can choose the wrong magnetic order, or give one to a crystal that really has none."], "caution": "Some of these results are doubtful; see the notes after them.", "values": {"conductivity_W_per_m_K": 0.71, "conductivity_by_axis_W_per_m_K": {"a": 0.62, "b": 0.62, "c": 0.89}, "isotopically_pure_conductivity_W_per_m_K": 0.71, "conductivity_in_100_nm_grains_W_per_m_K": 0.62, "conductivity_by_axis_within_one_100_nm_grain_W_per_m_K": {"a": 0.55, "b": 0.55, "c": 0.78}, "frequency_below_which_heat_is_carried_in_100_nm_grains_cm-1": {"50%": 31, "90%": 86}, "percent_of_heat_by_the_lowest_three_branches_in_100_nm_grains": 71, "lattice_thermal_diffusivity_mm2_per_s": 0.44, "isochoric_heat_capacity_MJ_per_m3_K": 1.6, "heat_carriers": {"median_free_path_nm": 16, "median_speed_km_per_s": 2.0, "median_lifetime_ps": 6.4, "percent_of_heat_capacity_that_carries_half_the_heat": 0.39}, "frequency_below_which_heat_is_carried_cm-1": {"50%": 29, "90%": 74}, "percent_of_heat_by_frequency_cm-1": {"0 to 20": 22, "20 to 40": 51, "40 to 60": 12, "60 to 80": 6, "80 to 100": 2, "100 to 120": 3, "over 120": 4}, "percent_of_heat_by_branch": {"1": 27, "2": 25, "3": 24, "4": 3, "5": 3, "6": 2, "7 to 72": 16}, "modes_that_carry_the_most_heat": [{"branch": 3, "at": "q = (1/5, 0, 1/9)", "equivalent_wavevectors": 12, "frequency_cm-1": 36, "speed_km_per_s": 3.4, "lifetime_ps": 6.4, "percent_of_heat": 9.1}, {"branch": 3, "at": "q = (1/5, 0, 0)", "equivalent_wavevectors": 6, "frequency_cm-1": 28, "speed_km_per_s": 3.3, "lifetime_ps": 8.5, "percent_of_heat": 6.8}, {"branch": 1, "at": "q = (1/5, 0, 0)", "equivalent_wavevectors": 6, "frequency_cm-1": 16, "speed_km_per_s": 2.2, "lifetime_ps": 18, "percent_of_heat": 6.2}, {"branch": 2, "at": "q = (1/5, 0, 0)", "equivalent_wavevectors": 6, "frequency_cm-1": 17, "speed_km_per_s": 2.2, "lifetime_ps": 16, "percent_of_heat": 5.8}, {"branch": 2, "at": "q = (1/5, 0, 1/9)", "equivalent_wavevectors": 12, "frequency_cm-1": 21, "speed_km_per_s": 2.1, "lifetime_ps": 11, "percent_of_heat": 5.8}, {"branch": 3, "at": "q = (0, 0, 1/9)", "equivalent_wavevectors": 2, "frequency_cm-1": 20, "speed_km_per_s": 3.5, "lifetime_ps": 22, "percent_of_heat": 5.3}, {"branch": 1, "at": "q = (1/5, 0, 1/9)", "equivalent_wavevectors": 12, "frequency_cm-1": 17, "speed_km_per_s": 1.8, "lifetime_ps": 14, "percent_of_heat": 5.3}, {"branch": 1, "at": "q = (1/5, 0, 2/9)", "equivalent_wavevectors": 12, "frequency_cm-1": 26, "speed_km_per_s": 2.0, "lifetime_ps": 7.7, "percent_of_heat": 3.1}], "heat_capacity_weighted_anharmonic_linewidth_percent_of_frequency": 5.1, "cubic_forces_at_classical_thermal_displacements_percent_of_harmonic": 27, "four_phonon_percent_of_heat_carrying_phonons_scattering": 11, "tunnelling_percent_of_conductivity": 34}, "structure": {"cell": {"a": 10.582, "c": 6.333}, "sites": [["La", "6c", 0.1472, 0.3749, 0], ["Mn", "2a", 0, 0, 0.2834], ["Ga", "2b", "1/3", "2/3", 0.4138], ["Se", "2b", "1/3", "2/3", 0.7867], ["Se", "6c", 0.0923, 0.5734, 0.2699], ["Se", "6c", 0.0955, 0.2395, 0.5421]], "relaxed_in": "r²SCAN+rVV10", "starting_structure": "a measured one from the Crystallography Open Database"}, "ground_state": {"method": "r²SCAN+rVV10", "program": "dft", "energy_above_hull_meV_per_atom": 0, "magnetic_order": "antiferromagnetic"}, "notes_on_the_results": {"notes": ["The conductivity would be 9% higher without four-phonon scattering, and unchanged in the relaxation-time approximation.", "Our own correction for the longest sound waves, which phono3py's mesh samples poorly, gives 13% of the conductivity.", "The grains' walls are taken to scatter every phonon. The conductivity in grains includes 0.24 W/(m K) of tunnelling, which was calculated again with the walls' scattering added to the modes' widths. The values by axis within one grain include tunnelling.", "Tunnelling isn't calculated again for the mean values without four-phonon scattering and with one isotope of each element, but is held at 0.24 W/(m K).", "By the fitted force constants, the lowest optical mode at Γ is 40 cm⁻¹, moving the atoms mostly perpendicular to c, with 60% of its kinetic energy on La and 37% on Se (22% on Se3 and 13% on Se2); and the lowest mode of the waves that double the cell, at M, is 33 cm⁻¹, moving the atoms mostly perpendicular to c, with 49% of its kinetic energy on La and 43% on Se (24% on Se2 and 16% on Se3). Under 40 cm⁻¹ the fit can be off by tens of cm⁻¹, and can hide a weak instability. A mode can be low because its atoms are heavy, so these shares needn't show which atom is held most loosely.", "At 600 K its phonons are strongly damped. Heat then also shifts their frequencies, which is left out, and can change the value by a third or more.", "A separate calculation of its harmonic spectrum, by frozen waves, found no imaginary mode at its own wavevectors."]}, "run_times": {"this_property": ["Drawing of randomly displaced supercells: 2 s on 4 vCPUs (AMD EPYC).", "r²SCAN+rVV10 single point, 62 runs (spin-polarised): from 39 s (72 atoms, 3 k-points) to 9.0 min (120 atoms, 12 k-points) on 16 vCPUs (AMD EPYC), summing to 1.7 h.", "PBEsol+U single point (24 atoms, 36 k-points, spin-polarised): 77 s on 4 vCPUs (AMD EPYC).", "PBEsol+U single point (24 atoms, 96 k-points, spin-polarised): 47 s on 16 vCPUs (AMD EPYC).", "PBEsol+U relaxation (24 atoms, 36 k-points, spin-polarised, 5 steps): 55 s on 16 vCPUs (AMD EPYC).", "PBEsol+U single point with band energies, 4 runs (24 atoms, 96 k-points, spin-polarised): from 72 s (bands at 21 k-points) to 2.5 min (bands at 67 k-points) on 16 vCPUs (AMD EPYC), summing to 6.7 min.", "PBEsol+U DFPT permittivity and Born charges with their ground state (24 atoms, 45 k-points, 288-point k-mesh for the field's response in a reduced basis, spin-polarised): 29 min on 32 vCPUs (Intel Xeon).", "phono3py and FourPhonon, phonon Boltzmann transport with three-phonon scattering and randomly sampled four-phonon processes, after a fit of force constants to given forces (24 atoms, 225 three-phonon q-points): 3.4 min on 16 vCPUs (Intel Xeon).", "Together these used 46 vCPU-hours."]}}